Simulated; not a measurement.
{"material": "amorphous SiO₂/largely crystalline HfO₂ with an oxide layer of Hg, at 3.6×10¹⁴ cations/cm²", "family": "thinner and thicker dipole layers between amorphous silica and largely crystalline hafnia", "design": {"dopant": "Hg", "codopant": null, "share": 50, "cations": 4}, "added_cations_1e14_per_cm2": {"Hg": 3.63}, "method": "Learned potentials made this structure. NEP89 quenched the two films, and PET-MAD relaxed them, and then, with every mass set to 25 u, melted the middle of the stack at 5000 K, held it at 3200 K for 4.5 ps, cooled it to 1400 K in 9 ps and then to 100 K, and relaxed it. r²SCAN at 500 eV (PAW, Γ point, dipole correction) then relaxed it for up to 12 steps, towards 0.12 eV/Å. Atoms tagged 0 stayed where the potentials put them, and those tagged 2 moved as one body. The undoped stacks' and crystalline oxides' values were calculated beforehand in the DFT code, with the same PAW files. A threshold shift is the vacuum step of a blank, which is the same stack with a layer of HfO₂, less this stack's. The blank's layer has as many cations as this one. What HSE06 adds to the blank is taken from a blank with eight. No cell was tested for whether bonds still join the silica to the hafnia.", "check_against_measurements": "At this dose the method failed its check. With La, Al and Y, mean shifts from the blank were 0.165 V off, where predicting no shift gives 0.166, though the three came out in the measured order. From the stack with no layer, which wasn't the check's zero, they were 0.05 V off. The measured values were interpolated or scaled from other doses, and the other elements and quantities are unchecked at this one. No measured shift was compared for Hg.", "limits": "There is no silicon channel, gate metal or fixed charge, and the layer was put at the interface by hand. The potentials have no explicit long-range electrostatics. PET-MAD's energies favour large dipoles more than r²SCAN's do, so it probably exaggerates differences between layers. The slab's free faces can set its gap. The melt's height is fixed by an assumed volume for each oxide, which the added thickness mostly repeats.", "note": "This is one small glass. Its step scatters from glass to glass by 0.6 to 1.2 V, depending on the layer, so only the mean of many is a prediction. A state's shares are as the DFT code divides it among the atoms, and another division would give other shares.", "zero_of_the_shifts": "The blank only adds HfO₂ to HfO₂, which should shift nothing, yet its vacuum step lies 0.21 ± 0.05 V from that of the stack with no layer, for an unknown cause. So the zero of these shifts is unsure by about that much, and those from the blank were mostly more negative than the measured ones.", "threshold_shift_of_all_cells_V": {"mean": -0.625, "standard_error": 0.087, "cells": 96, "mean_from_the_stack_with_no_layer": -0.365}, "r2SCAN": {"vacuum_step_hafnia_less_silica_eV": -1.976, "slab_gap_eV": 2.83, "highest_filled_state_shares": {"O": 0.82, "Si": 0.04, "Hf": 0.0, "Hg": 0.14}, "lowest_empty_state_shares": {"O": 0.48, "Si": 0.03, "Hf": 0.03, "Hg": 0.47}, "threshold_shift_V": -0.395, "largest_force_left_eV_per_angstrom": 0.072, "dopants": {"Hg": {"effective_coordination_number": 2.46, "oxygen_bond_angstrom": 2.081, "share_of_its_oxygens_on_Si": 0.5, "share_of_its_oxygens_on_Hf": 0.62}}, "Si_O_Si_bridges": 41, "oxygens_on_one_Si": 14, "O_O_bonds": 0}, "structure_from_the_learned_potentials": {"cell_angstrom": [10.5, 10.5, 28.0], "elements": "O O Si O Si Si Si O O O O Si O O O O O O O Si O Si O Si O Si Si O O Si O Si O O O O O Si O O Si O Si Si O O Si O O O O Si Si O O O Si O Si O O O O O O O O Si O Si Si O O O O O Hf O O Hf Hf Hf O O Hf O O O O O Hf O O Hf Hf Hf Hf O O O O O Hf O Hf O O O Hf O O O O O O O Hf Hf Hf Hf Hf O Hf Hf O O O O O O Hf O O Hf O O O Hf O O Hf O O O Hg O Hg Hg O Hg O O", "tags": "10101110010010010110101010010010010000111011101000000100111001110110001011212111111121122221121212111121122121122222111111212111111121111221111111111111", "positions_angstrom": [[3.336, 1.366, 9.962], [4.858, 1.587, 7.55], [4.727, 6.487, 9.432], [4.294, 5.002, 6.628], [10.482, 3.0, 11.77], [2.509, 1.419, 11.384], [10.248, 6.409, 15.664], [9.667, 4.363, 6.033], [8.791, 8.791, 8.176], [0.956, 1.854, 11.162], [9.619, 6.216, 7.696], [8.195, 3.984, 6.654], [3.49, 5.612, 9.976], [8.882, 0.385, 5.082], [7.023, 5.058, 6.297], [9.372, 3.263, 10.626], [2.601, 3.229, 5.817], [2.086, 5.304, 14.011], [9.16, 9.442, 13.167], [2.325, 1.642, 5.918], [9.555, 7.901, 15.705], [7.65, 1.052, 5.927], [6.615, 6.542, 15.862], [9.894, 7.629, 8.432], [4.183, 5.993, 12.794], [5.708, 5.776, 6.885], [1.197, 8.036, 6.157], [0.893, 6.977, 12.276], [0.794, 8.129, 7.754], [0.125, 5.529, 6.602], [5.607, 6.853, 10.78], [8.999, 10.402, 8.182], [2.305, 1.253, 7.521], [4.952, 3.498, 14.234], [0.942, 1.291, 5.175], [7.701, 0.554, 7.479], [5.988, 5.991, 8.473], [3.509, 1.893, 8.428], [6.983, 2.367, 10.162], [5.355, 1.741, 12.22], [4.309, 2.295, 13.371], [0.524, 9.231, 5.304], [5.575, 5.786, 12.021], [3.308, 6.358, 14.096], [0.633, 4.451, 12.008], [8.339, 3.732, 8.25], [0.792, 5.63, 13.103], [3.242, 3.494, 8.437], [4.696, 9.592, 6.994], [5.389, 7.23, 6.224], [7.774, 2.646, 5.874], [4.857, 0.524, 6.292], [4.173, 8.086, 6.901], [5.745, 4.263, 11.427], [3.883, 7.493, 8.395], [3.593, 0.827, 5.309], [8.453, 2.572, 9.488], [2.821, 7.893, 14.023], [6.416, 2.806, 11.609], [1.544, 5.079, 7.262], [6.196, 0.616, 5.394], [9.977, 2.558, 13.274], [3.016, 2.586, 12.416], [10.275, 7.427, 9.97], [0.556, 6.672, 5.536], [9.079, 1.02, 9.396], [3.889, 1.117, 14.38], [10.387, 0.167, 5.662], [2.803, 8.039, 6.04], [2.924, 4.26, 7.032], [8.539, 2.595, 14.044], [10.269, 0.291, 7.272], [5.084, 2.798, 19.477], [8.848, 0.846, 20.044], [6.179, 4.534, 21.095], [5.277, 9.06, 12.766], [1.904, 6.28, 22.072], [5.152, 6.237, 19.611], [1.175, 6.388, 16.38], [1.631, 6.535, 18.308], [5.487, 10.011, 17.267], [4.884, 6.279, 17.293], [6.08, 1.519, 16.644], [8.681, 8.409, 20.01], [9.589, 1.032, 21.849], [7.558, 2.912, 18.502], [0.575, 8.119, 18.653], [6.177, 1.034, 21.102], [8.375, 2.781, 22.196], [3.234, 8.032, 22.033], [7.067, 6.286, 20.476], [4.476, 9.415, 15.731], [3.582, 4.7, 18.198], [1.904, 9.778, 22.075], [4.115, 8.019, 20.165], [7.068, 2.783, 20.477], [1.215, 2.762, 18.457], [8.373, 6.276, 22.192], [0.48, 4.73, 18.678], [9.14, 5.744, 16.652], [4.136, 6.067, 15.461], [5.959, 8.03, 17.802], [9.591, 4.532, 21.837], [0.834, 10.205, 14.784], [4.6, 2.792, 17.382], [3.23, 1.03, 22.023], [0.153, 2.774, 21.133], [9.606, 10.42, 17.203], [7.068, 9.784, 20.48], [8.569, 4.475, 20.164], [2.645, 6.247, 20.225], [8.373, 9.778, 22.202], [0.152, 6.279, 21.136], [0.151, 9.778, 21.145], [6.177, 8.034, 21.104], [0.864, 4.527, 22.909], [4.135, 4.543, 20.198], [4.119, 0.897, 20.143], [7.778, 7.569, 16.95], [8.061, 1.351, 17.246], [3.832, 9.598, 13.871], [9.853, 2.687, 17.508], [9.589, 8.032, 21.845], [8.981, 4.446, 18.169], [3.232, 4.534, 22.021], [3.398, 7.52, 18.156], [2.606, 2.843, 20.115], [2.764, 9.734, 20.272], [10.094, 5.732, 14.214], [5.756, 4.374, 16.848], [6.365, 4.794, 14.835], [5.123, 9.704, 19.603], [0.864, 1.032, 22.918], [10.25, 9.883, 19.001], [4.053, 0.88, 18.079], [7.692, 6.189, 18.578], [8.046, 3.755, 15.062], [1.903, 2.779, 22.07], [0.863, 8.026, 22.917], [7.196, 10.491, 18.493], [9.393, 9.858, 15.119], [7.454, 9.453, 16.094], [1.026, 0.879, 18.92], [2.514, 2.712, 16.895], [7.218, 9.125, 12.847], [8.556, 1.296, 15.068], [1.644, 6.468, 10.027], [1.772, 1.168, 15.751], [2.559, 10.45, 12.14], [0.847, 9.073, 12.372], [7.542, 2.749, 12.781], [6.711, 5.889, 13.17]]}, "structure_after_r2SCAN": {"cell_angstrom": [10.5, 10.5, 28.0], "elements": "O O Si O Si Si Si O O O O Si O O O O O O O Si O Si O Si O Si Si O O Si O Si O O O O O Si O O Si O Si Si O O Si O O O O Si Si O O O Si O Si O O O O O O O O Si O Si Si O O O O O Hf O O Hf Hf Hf O O Hf O O O O O Hf O O Hf Hf Hf Hf O O O O O Hf O Hf O O O Hf O O O O O O O Hf Hf Hf Hf Hf O Hf Hf O O O O O O Hf O O Hf O O O Hf O O Hf O O O Hg O Hg Hg O Hg O O", "tags": "10101110010010010110101010010010010000111011101000000100111001110110001011212111111121122221121212111121122121122222111111212111111121111221111111111111", "positions_angstrom": [[3.419, 1.434, 9.984], [4.858, 1.587, 7.55], [4.756, 6.529, 9.432], [4.294, 5.002, 6.628], [10.622, 3.251, 11.718], [2.649, 1.638, 11.42], [10.495, 6.766, 15.571], [9.667, 4.363, 6.033], [8.791, 8.791, 8.176], [1.112, 2.095, 11.17], [9.619, 6.216, 7.696], [8.195, 3.984, 6.654], [3.548, 5.652, 10.029], [8.882, 0.385, 5.082], [7.023, 5.058, 6.297], [9.495, 3.366, 10.568], [2.601, 3.229, 5.817], [2.283, 5.537, 13.943], [9.35, 9.854, 13.091], [2.325, 1.642, 5.918], [9.812, 8.259, 15.594], [7.65, 1.052, 5.927], [6.838, 6.886, 15.782], [9.894, 7.629, 8.432], [4.397, 6.256, 12.808], [5.708, 5.776, 6.885], [1.197, 8.036, 6.157], [1.206, 7.235, 12.188], [0.794, 8.129, 7.754], [0.125, 5.529, 6.602], [5.669, 7.028, 10.707], [8.999, 10.402, 8.182], [2.305, 1.253, 7.521], [5.096, 3.772, 14.268], [0.942, 1.291, 5.175], [7.701, 0.554, 7.479], [5.988, 5.991, 8.473], [3.509, 1.893, 8.428], [7.088, 2.467, 10.221], [5.503, 1.97, 12.286], [4.452, 2.566, 13.402], [0.524, 9.231, 5.304], [5.747, 6.013, 11.979], [3.488, 6.617, 14.082], [0.748, 4.727, 11.917], [8.339, 3.732, 8.25], [1.004, 5.895, 13.018], [3.242, 3.494, 8.437], [4.696, 9.592, 6.994], [5.389, 7.23, 6.224], [7.774, 2.646, 5.874], [4.857, 0.524, 6.292], [4.173, 8.086, 6.901], [5.888, 4.474, 11.412], [3.883, 7.493, 8.395], [3.593, 0.827, 5.309], [8.533, 2.616, 9.495], [3.002, 8.158, 14.037], [6.548, 3.017, 11.63], [1.544, 5.079, 7.262], [6.196, 0.616, 5.394], [10.138, 2.882, 13.244], [3.184, 2.836, 12.404], [10.285, 7.392, 9.961], [0.556, 6.672, 5.536], [9.107, 1.044, 9.39], [4.044, 1.393, 14.42], [10.387, 0.167, 5.662], [2.803, 8.039, 6.04], [2.924, 4.26, 7.032], [8.714, 2.932, 14.023], [10.269, 0.291, 7.272], [5.365, 3.178, 19.388], [9.125, 1.237, 19.964], [6.462, 4.915, 21.014], [5.467, 9.332, 12.795], [2.188, 6.662, 21.991], [5.439, 6.609, 19.525], [1.419, 6.735, 16.296], [1.918, 6.884, 18.217], [5.751, 10.372, 17.208], [5.158, 6.658, 17.236], [6.342, 1.877, 16.606], [8.972, 8.793, 19.932], [9.873, 1.413, 21.769], [7.837, 3.302, 18.438], [0.868, 8.469, 18.578], [6.461, 1.415, 21.021], [8.659, 3.163, 22.115], [3.517, 8.413, 21.952], [7.35, 6.668, 20.396], [4.716, 9.687, 15.728], [3.817, 5.082, 18.135], [2.188, 10.159, 21.994], [4.394, 8.399, 20.086], [7.351, 3.164, 20.396], [1.467, 3.13, 18.419], [8.657, 6.657, 22.111], [0.739, 5.113, 18.624], [9.386, 6.107, 16.559], [4.345, 6.338, 15.434], [6.252, 8.395, 17.751], [9.874, 4.914, 21.756], [1.047, 10.564, 14.756], [4.836, 3.15, 17.29], [3.513, 1.411, 21.942], [0.436, 3.155, 21.052], [9.851, 10.77, 17.143], [7.351, 10.165, 20.399], [8.846, 4.863, 20.088], [2.928, 6.627, 20.149], [8.656, 10.159, 22.122], [0.435, 6.661, 21.055], [0.435, 10.159, 21.064], [6.46, 8.415, 21.023], [1.148, 4.908, 22.829], [4.415, 4.92, 20.119], [4.403, 1.282, 20.071], [8.027, 7.921, 16.846], [8.333, 1.728, 17.203], [4.017, 9.868, 13.898], [10.124, 3.057, 17.45], [9.873, 8.413, 21.764], [9.26, 4.829, 18.091], [3.515, 4.915, 21.941], [3.674, 7.894, 18.086], [2.897, 3.208, 20.046], [3.045, 10.109, 20.197], [10.317, 6.086, 14.124], [6.01, 4.735, 16.821], [6.527, 5.122, 14.786], [5.399, 10.085, 19.527], [1.147, 1.413, 22.838], [10.53, 10.233, 18.921], [4.306, 1.251, 18.013], [7.98, 6.57, 18.502], [8.235, 4.111, 15.024], [2.186, 3.16, 21.989], [1.146, 8.408, 22.836], [7.48, 10.844, 18.427], [9.611, 10.218, 15.048], [7.692, 9.803, 16.016], [1.283, 1.248, 18.874], [2.74, 3.072, 16.854], [7.403, 9.491, 12.833], [8.762, 1.648, 15.049], [1.68, 6.489, 9.951], [1.948, 1.548, 15.724], [2.705, 10.713, 12.235], [1.046, 9.294, 12.377], [7.682, 3.02, 12.791], [6.919, 6.132, 13.085]]}, "run_times": ["melt and quench of 2 cells with the learned potential PET-MAD, 64 runs (152 atoms): 1,968 to 5,319 s each on 4 vCPUs (AMD EPYC, Intel Xeon).", "r²SCAN relaxation, 122 runs (152 atoms): 125 to 1,780 s each on 16 vCPUs (AMD EPYC, Intel Xeon).", "HSE06 single point, 4 runs (152 atoms): 335 to 426 s each on 16 vCPUs (AMD EPYC)."]}